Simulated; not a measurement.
{"property": "adsorption energy", "adsorbate": "MgCp2", "adsorbate_name": "bis(cyclopentadienyl)magnesium", "adsorbate_formula": "C10H10Mg", "surface": "bare α-Al₂O₃(0001)", "series": ["Adsorption of the compounds MCp2 on bare α-Al₂O₃(0001), changing the central atom M", "Adsorption of MgCp2 on bare oxides, changing the oxide", "Adsorption of MgCp2 on α-Al₂O₃(0001), changing how the surface is ended"], "definition": "The energy of the slab with one adsorbate, less those of the relaxed clean slab and the free adsorbate, so that a negative one means binding. It has no zero-point, thermal or spin–orbit term.", "method": "Plane-wave PAW DFT, with a dipole correction and Gaussian smearing of 0.01 eV, extrapolated to none. r²SCAN+rVV10 relaxed the slabs at a cutoff of 570 eV with the Γ point. rev-vdW-DF2, RPBE-D3, HSE06-D3 and ωB97M-V are self-consistent single points on those structures, at 510 eV (570 for ωB97M-V). D3 is the dftd3 library's, with zero damping for RPBE and Becke–Johnson damping for HSE06. The free adsorbate is in a box, at Γ, relaxed from a conformer that the learned potential OrbMol chose. The DFT code's cutoffs are the middle of a smooth edge, and its single points have its search for lower electronic states. The slab's runs have no spin, and that with the adsorbate was tested for a magnetic state.", "slab": "The slab was cut from the bulk crystal, with 4 Al–O₃–Al layers, of which the lowest is held. Its back is bare and relaxed. Its cell has 56 Al and 84 O, and one adsorbate on one side, which is 0.73 per nm².", "search": "The learned potential PET-MAD with D3 and another learned potential proposed poses from 240 starts and 48 further moves. DFT took a few steps in 14 trials, and went on to relax 3. The search was for the whole molecule, and didn't look for its reactions, whose products may lie much lower. A further search with PET-MAD, from 80 more starts, let the molecule's ligands slip on its metal, and DFT's trials include its best whole poses. Starts were put in contact, so a barrier may lie between the gas and a structure here.", "known_errors": "Against 25 measured energies of small molecules on bare MgO, TiO₂ and ZnO, r²SCAN+rVV10 passed our check. It missed them by 0.12 eV on average (20% of their mean), always binding too strongly, and changes between like cases by 0.08 eV (23%). The other methods' errors in the energies were 9% in rev-vdW-DF2, 17% in RPBE-D3, 24% in HSE06-D3 and 19% in ωB97M-V. None of those adsorbates had Mg, so this case counts as unchecked. In 76 adsorptions of molecules on silicon and, less often, its oxide and nitride, mostly weak ones, the mean differences from our values corrected to CCSD(T) were 8% (0.05 eV) for r²SCAN+rVV10, 10% for rev-vdW-DF2, 12% for ωB97M-V, 15% for RPBE-D3 and 17% for HSE06-D3. In 70 random cases, two searches that were at least as thorough as this one differed by over 0.05 eV in five (by up to 1.2 eV, or about 50%), and in a sixth only one of them found a minimum with the molecule whole. So a lower structure is missed in a few per cent or more. In 25 cases, 1.3 to 2 times the area moved the energy by 0.02 eV on average (1%), and 0.19 at most. In 27 cases on nine crystalline faces, a slab half as thick again moved it by 0.01 eV on average (1%) and 0.08 at most, but on rutile TiO₂(110) the thickness moved it by up to 0.3 eV (12%).", "notes": ["A ligand has slipped or loosened, so that 3 of the molecule's 10 Mg–C bonds are still near a normal length."], "doubts": ["Some of these results are doubtful; see the notes after them."], "adsorption_energy_eV": {"r²SCAN+rVV10": -3.57, "rev-vdW-DF2": -3.32, "RPBE-D3": -3.58, "HSE06-D3": -3.95, "ωB97M-V": -3.56}, "agreement": "The 5 functionals agree on the sign. They span 0.63 eV, or 18% of r²SCAN+rVV10's value.", "in_r²SCAN+rVV10": {"geometry": {"about": "A bond here is a distance within 0.4 Å of the sum of two covalent radii, or 0.3 Å with H.", "binding": "Its Mg is bonded to 3 O of the surface; 2 of its C are each bonded to 1 Al of the surface. Within the adsorbate 7 Mg–C bonds opened. Within the slab 2 Al–O bonds formed.", "bonds_to_the_surface": {"adsorbate Mg (which had bonds to 10 C) to surface O (which had bonds to 3 Al)": {"ang": [1.97, 2.04, 2.07], "bond_index_ICOBI": [0.12, 0.1, 0.09]}, "adsorbate C (which had bonds to 2 C, 1 H and 1 Mg) to surface Al (which had bonds to 3 O)": {"ang": [2.1, 2.12], "bond_index_ICOBI": [0.38, 0.38]}}, "height_of_its_lowest_Mg_over_the_outermost_Al_and_O_ang": 1.38, "its_most_changed_bonds_free_and_adsorbed_ang": {"Mg–C": [[2.322, 4.401], [2.322, 4.277], [2.322, 3.742], [2.322, 3.478]], "C–C": [[1.418, 1.383], [1.418, 1.45], [1.418, 1.395], [1.418, 1.439]]}, "largest_move_in_the_slab_but_for_H_ang": {"Al": 0.66}, "shortest_distance_to_its_periodic_images_ang": 4.02}, "parts_of_the_energy_eV": {"straining_the_slab": 2.15, "straining_the_adsorbate": 4.03, "between_its_periodic_images_without_the_slab": 0.01, "joining_the_two_in_those_shapes": -9.76}, "rVV10's_term_within_the_whole_eV": -0.68, "bader_charges_e": {"net_on_the_adsorbate's_atoms": 0.12, "at_its_closest_bonds_before_and_after": {"adsorbate Mg (which had bonds to 10 C)": [1.71, 1.73], "surface O (which had bonds to 3 Al)": [-1.71, -1.74], "adsorbate C (which had bonds to 2 C, 1 H and 1 Mg)": [-0.2, -0.46], "surface Al (which had bonds to 3 O)": [2.55, 2.54]}}, "dipole_of_the_free_adsorbate_debye": 0.0, "shift_of_the_vacuum_level_on_adsorption_eV": 0.38, "other_relaxed_structures": [{"binding": "Its Mg is bonded to 3 O of the surface; 2 of its C are each bonded to 1 Al of the surface. Within the adsorbate 7 Mg–C bonds opened. Within the slab 2 Al–O bonds formed.", "closest_bonds": ["adsorbate Mg (which had bonds to 10 C) to surface O (which had bonds to 3 Al), 1.99 Å", "adsorbate Mg (which had bonds to 10 C) to surface O (which had bonds to 3 Al), 2.06 Å"], "energy_from_the_same_zero_eV": -3.5}, {"binding": "Its Mg is bonded to 1 Al and 3 O of the surface; 2 of its C are each bonded to 1 Al of the surface. Within the adsorbate 6 Mg–C bonds opened. Within the slab 1 Al–O bond formed.", "closest_bonds": ["adsorbate Mg (which had bonds to 10 C) to surface Al (which had bonds to 6 O), 2.55 Å", "adsorbate Mg (which had bonds to 10 C) to surface O (which had bonds to 3 Al), 2.03 Å"], "energy_from_the_same_zero_eV": -2.88}], "structure": {"about": "In Å, from the slab's nearest atom, with z along the outward normal.", "cell_ang": [[12.576, 0.0, 0.0], [-6.288, 10.891, 0.0], [0.0, 0.0, 28.0]], "adsorbate": ["Mg -1.27 0.49 1.43", "C -1.26 1.97 3.40", "C -2.60 1.60 3.15", "C -3.28 2.77 2.66", "C -2.33 3.85 2.70", "C -1.11 3.34 3.10", "H -0.49 1.35 3.84", "H -3.09 0.67 3.41", "H -4.36 2.89 2.70", "H -2.52 4.86 2.36", "H -0.17 3.88 3.15", "C -1.99 -3.53 2.70", "C -2.39 -2.16 2.73", "C -1.20 -1.39 3.06", "C -0.14 -2.29 3.17", "C -0.61 -3.59 2.93", "H -2.63 -4.36 2.45", "H -3.41 -1.82 2.89", "H -1.23 -0.44 3.56", "H 0.89 -2.02 3.40", "H -0.01 -4.49 2.88"], "nearest_atoms_of_the_slab": ["O 0.00 0.00 0.00", "O -1.67 1.95 0.06", "O -2.51 -0.48 0.08", "Al -3.23 2.63 0.57", "Al -2.31 -2.19 0.62", "O -3.48 4.21 -0.06", "Al -1.43 0.46 -1.27", "O -1.68 -5.11 -0.01", "O -0.91 4.63 0.01", "O -3.58 -3.15 -0.03", "O -2.53 6.65 0.01", "O 0.88 -4.72 -0.02", "O -4.43 1.52 -0.02", "O -0.79 -2.67 -0.05", "O -6.10 3.54 0.01", "O -4.32 -5.78 0.02", "Al 1.35 1.02 -0.51", "Al -3.20 -4.67 -0.87", "O -5.18 -1.12 0.04", "O 1.00 2.64 -0.03", "Al 0.36 -1.60 -0.83", "Al -0.54 3.09 -0.82", "Al -2.32 5.15 -1.14", "O 1.90 -2.00 0.01", "Al 0.39 5.69 0.14", "Al -1.39 -6.76 0.12", "Al 2.18 -3.65 0.17", "Al -4.05 -0.02 -0.82"]}}, "orbital_levels_from_the_vacuum_eV": {"about": "A thin slab's edges differ from a thick crystal's, and may be those of either face. An empty level within 1.2 eV of the vacuum is left out.", "r²SCAN+rVV10": {"clean_slab_over_the_whole_zone": {"highest_filled": -6.63, "lowest_empty": -1.29}, "free_adsorbate": {"highest_filled": -5.53}, "with_the_adsorbate_on_the_mesh": {"highest_filled": -5.75, "lowest_empty": -1.6, "shares_of_those_on_the_adsorbate": [0.93, 0.05]}}, "HSE06": {"clean_slab_over_the_whole_zone": {"highest_filled": -7.37}, "free_adsorbate": {"highest_filled": -5.96}, "with_the_adsorbate_on_the_mesh": {"highest_filled": -6.16, "lowest_empty": -1.52, "shares_of_those_on_the_adsorbate": [0.94, 0.03]}}}, "notes_on_the_results": {"doubts": ["It counts as whole, but has 7 Mg–C bonds stretched by over 18%, and so has gone part of the way to a reaction."]}, "runs_below": "They are those on the slab with its adsorbate, and any that ran out of memory. The references' had like inputs, and are left out with their warnings. The first steps were stopped after six on purpose, which the DFT code can call a failure.", "run_times": ["relaxations with a learned potential, and not DFT (161 atoms): 44 s on one shared H100.", "search for poses with the learned potential PET-MAD-S 1.6.0 and D3, 2 runs (161 atoms): 1,806 to 2,162 s each on 16 vCPUs (AMD EPYC, Intel Xeon).", "r²SCAN+rVV10 first steps from several poses in the DFT code, 4 runs (161 atoms): 187 to 448 s each on 8 vCPUs (AMD EPYC, Intel Xeon).", "r²SCAN+rVV10 relaxation, 4 runs (161 atoms): 131 to 291 s each on 8 vCPUs (AMD EPYC).", "r²SCAN+rVV10 single point, 3 runs (161 atoms): 235 to 309 s each on 8 vCPUs (AMD EPYC, Intel Xeon).", "rev-vdW-DF2 and RPBE single points (161 atoms): 62 s on 8 vCPUs (Intel Xeon).", "HSE06 single point (161 atoms): 13 s on one H200.", "ωB97M-V single point (161 atoms): 20 s on one H200."]}